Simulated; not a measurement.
{"formula": "NbSi2", "space_group": "P6_222", "property": "relaxed structure and ground state", "method": {"name": "PBEsol", "program": "dft", "in_general": "The crystal is relaxed with density functional theory in a plane-wave PAW code, using PBEsol, a GGA functional, with spin. DFT starts from a learned potential's guess (PET-MAD or PET-OMat) where that lies near the starting structure, and from the starting structure too where the guess goes far. A few collinear magnetic orders are tried wherever a moment survives, and the relaxation keeps the starting symmetry unless such an order lowers it. All this is at 0 K, for perfectly ordered crystals, without zero-point energy, spin–orbit coupling, a Hubbard U or long-range dispersion forces."}, "structure": {"cell": {"a": 4.77, "c": 6.57}, "sites": [["Nb", "3c", 0.5, 0, 0], ["Si", "6i", 0.1595, 0.319, 0]], "relaxed_in": "PBEsol", "starting_structure": "a measured one from the Crystallography Open Database", "before_relaxation": {"space_group": "P6_222", "cell": {"a": 4.797, "c": 6.592}, "sites": [["Nb", "3c", 0.5, 0, 0], ["Si", "6i", 0.1593, 0.3186, 0]]}}, "values": {"volume_Å3_per_atom": 14.38, "density_g_per_cm3": 5.74, "formation_energy_eV_per_atom": -0.659, "band_gap_eV": 0.0, "magnetic_order": "none"}, "measured": ["Measured at an unlisted temperature: a = 4.797 Å and c = 6.592 Å (Materials Research Society Symposia Proceedings 646 N4.3.1, 2001; COD 1532204). The relaxed volume is 1.4% smaller. In the measured cell, the relaxed fractional coordinates put every atom within 0.01 Å of its measured place."], "notes_on_the_results": {"notes": ["Relaxed NbSi₂: space group P6_222, 9 atoms in the primitive cell, 14.38 Å³ per atom, 5.74 g/cm³", "Neighbours: Nb has 10 Si (4 at 2.60, 4 at 2.72 and 2 at 2.81 Å) and 4 Nb at 3.24 Å. Si has 5 Si (2 at 2.56, 1 at 2.64 and 2 at 2.81 Å) and 5 Nb (2 at 2.60, 2 at 2.72 and 1 at 2.81 Å).", "Formation energy: −0.659 eV per atom, from bcc Nb (space group Im-3m) and Si (space group Fd-3m).", "Magnetism: no moments. No lower state came from starting with parallel spins.", "Band gap (PBEsol): none, so it is a metal. The density of states at the Fermi level, averaged over about 0.1 eV, is 0.38 per eV per atom."]}, "run_times": {"this_calculation": ["PBEsol single point, 5 runs (9 atoms): from 3 s (384 k-points, light settings) to 6 s (384 k-points, spin-polarised, light settings) on 4 vCPUs (AMD EPYC), summing to 24 s.", "PBEsol relaxation (9 atoms, 384 k-points, 6 steps): 9 s on 4 vCPUs (Intel Xeon).", "PBEsol relaxation (9 atoms, 968 k-points, 3 steps): 4 s on 16 vCPUs (AMD EPYC).", "PBEsol single point with band energies (9 atoms, 384 k-points, bands at 152 k-points): 19 s on 4 vCPUs (AMD EPYC).", "Together these used 4.5 vCPU-minutes."]}}